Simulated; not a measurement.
{"formula": "Ba3Ga2Al4", "space_group": "P-6m2", "property": "electric field gradients and quadrupole couplings", "method": {"name": "r²SCAN", "program": "dft", "known_error": "In our tests on 74 crystals, none a known magnet or with a U, 83 quadrupole couplings lay typically 10% from the measured ones, but small ones can be far off, and in four salts with nearly degenerate d orbitals Fe's Mössbauer splittings were mostly 1.6 to 3 times too large."}, "notes": ["The gradients are for atoms at rest. Vzz is the tensor's principal value of largest size. A coupling is the size of eQVzz/h, for the isotope's tabulated quadrupole moment Q (Stone, IAEA, INDC(NDS)-0833, 2021). A site's number counts its element's sites in the structure's order.", "The gradients are those of the magnetic state, whose order, uneven filling of the orbitals or slight distortion can give a site a gradient or an asymmetry that the structure's symmetry forbids. Where it makes a site's atoms differ, the largest is given. An NQR line leaves out the hyperfine field of that order, which would split it."], "caution": "The crystal's structure or ground state is in some doubt; see the notes after the results.", "structure": {"cell": {"a": 4.53, "c": 30.896}, "sites": [["Ba", "2g", 0, 0, 0.0809], ["Ba", "2g", 0, 0, 0.2503], ["Ba", "2g", 0, 0, 0.4154], ["Ga", "1c", "1/3", "2/3", 0], ["Ga", "1e", "2/3", "1/3", 0], ["Ga", "2h", "1/3", "2/3", 0.3329], ["Al", "1d", "1/3", "2/3", 0.5], ["Al", "1f", "2/3", "1/3", 0.5], ["Al", "2h", "1/3", "2/3", 0.1657], ["Al", "2i", "2/3", "1/3", 0.1657], ["Al", "2i", "2/3", "1/3", 0.3329]], "relaxed_in": "r²SCAN", "starting_structure": "a calculated one from the Alexandria database"}, "values": {"sites": {"Ba1": {"Vzz_1e21_V_per_m2": -5.4, "asymmetry": 0.0, "isotope": "137Ba", "quadrupole_coupling_size_MHz": 30.8, "highest_NQR_line_MHz": 15.4}, "Ba2": {"Vzz_1e21_V_per_m2": -5.76, "asymmetry": 0.0, "isotope": "137Ba", "quadrupole_coupling_size_MHz": 32.9, "highest_NQR_line_MHz": 16.4}, "Ba3": {"Vzz_1e21_V_per_m2": -5.79, "asymmetry": 0.0, "isotope": "137Ba", "quadrupole_coupling_size_MHz": 33.0, "highest_NQR_line_MHz": 16.5}, "Ga1": {"Vzz_1e21_V_per_m2": 4.29, "asymmetry": 0.0, "isotope": "69Ga", "quadrupole_coupling_size_MHz": 17.7, "highest_NQR_line_MHz": 8.86}, "Ga2": {"Vzz_1e21_V_per_m2": 4.25, "asymmetry": 0.0, "isotope": "69Ga", "quadrupole_coupling_size_MHz": 17.6, "highest_NQR_line_MHz": 8.8}, "Ga3": {"Vzz_1e21_V_per_m2": 6.34, "asymmetry": 0.0, "isotope": "69Ga", "quadrupole_coupling_size_MHz": 26.2, "highest_NQR_line_MHz": 13.1}, "Al1": {"Vzz_1e21_V_per_m2": 2.56, "asymmetry": 0.0, "Vzz_axis": "along c", "isotope": "27Al", "quadrupole_coupling_size_MHz": 9.06, "highest_NQR_line_MHz": 2.72}, "Al2": {"Vzz_1e21_V_per_m2": 2.71, "asymmetry": 0.0, "Vzz_axis": "along c", "isotope": "27Al", "quadrupole_coupling_size_MHz": 9.61, "highest_NQR_line_MHz": 2.88}, "Al3": {"Vzz_1e21_V_per_m2": 2.57, "asymmetry": 0.0, "Vzz_axis": "along c", "isotope": "27Al", "quadrupole_coupling_size_MHz": 9.1, "highest_NQR_line_MHz": 2.73}, "Al4": {"Vzz_1e21_V_per_m2": 2.65, "asymmetry": 0.0, "Vzz_axis": "along c", "isotope": "27Al", "quadrupole_coupling_size_MHz": 9.4, "highest_NQR_line_MHz": 2.82}, "Al5": {"Vzz_1e21_V_per_m2": 2.0, "asymmetry": 0.0, "Vzz_axis": "along c", "isotope": "27Al", "quadrupole_coupling_size_MHz": 7.08, "highest_NQR_line_MHz": 2.12}}}, "ground_state": {"method": "r²SCAN", "program": "dft", "energy_above_hull_meV_per_atom": 31, "magnetic_order": "ferrimagnetic", "kind_of_order_is_decided_in_this_method": false}, "notes_on_the_results": {"notes": ["By Löwdin's projections, Al2's p orbital along the axis of Vzz holds 0.72 electrons, and the two across it 0.79 each on average; Al3's p orbital along the axis of Vzz holds 0.73 electrons, and the two across it 0.78 each on average; Al4's p orbital along the axis of Vzz holds 0.73 electrons, and the two across it 0.78 each on average. These counts move charge from anions to cations, so they compare only between sites with like neighbours, and to about 0.03 electron. In our tests an imbalance of under 0.2 electron followed the gradient poorly.", "At Ba1, Ba2, Ba3, Ga1, Ga2 and Ga3, a coarser mesh of k-points may change the gradient by up to a quarter, or by 0.04 × 10²¹ V/m² where it is small.", "The remaining notes are on the crystal's structure and ground state.", "The magnetic order is undecided, since a rougher run with opposed spins, which are slight within the atomic spheres, ended near or below parallel spins and wasn't followed up. DFT often gives a metal weak moments that the real one lacks, so this one's may not be real."]}, "run_times": {"this_property": ["r²SCAN single point with electric field gradients, 2 runs (18 atoms, spin-polarised): 83 s (242 k-points) and 2.3 min (588 k-points) on 16 vCPUs (AMD EPYC).", "r²SCAN single point (18 atoms, 242 k-points, spin-polarised): 92 s on 16 vCPUs (AMD EPYC).", "Together these used 84 vCPU-minutes."]}}